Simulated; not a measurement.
{"formula": "ScNb4Ru5", "space_group": "P4/mmm", "property": "Bader charges", "method": {"name": "r²SCAN, with Bader's analysis of the density", "program": "our DFT code", "known_error": "In our tests on over 100 crystals, our DFT code's and VASP's mean charges of an element differed by 0.01 e in the median, and by about 0.3 e at most, in perchlorates, where our DFT code's match a calculation with all the electrons."}, "notes": ["Sites are numbered by element in the order of the structure's list, and are given only where an element's atoms differ by 0.05 e or more.", "A Bader charge is not an oxidation state: in a salt it's usually smaller, and in an alloy it also counts how the atoms share the space.", "Our own script averages the atoms' charges, and gives any maximum of the density on a bond between two like atoms of a non-metal or metalloid to those atoms.", "Electrons between the atoms, as in an electride, count as an atom's unless the density has a maximum there."], "caution": "The crystal's structure or ground state is in some doubt; see the notes after the results.", "structure": {"cell": {"a": 3.172, "c": 15.803}, "sites": [["Sc", "1a", 0, 0, 0], ["Nb", "2g", 0, 0, 0.2007], ["Nb", "2g", 0, 0, 0.4002], ["Ru", "1d", 0.5, 0.5, 0.5], ["Ru", "2h", 0.5, 0.5, 0.1058], ["Ru", "2h", 0.5, 0.5, 0.3031]], "relaxed_in": "r²SCAN", "starting_structure": "a calculated one from the Alexandria database"}, "values": {"mean_charges_e": {"Sc": 1.52, "Nb": 1.16, "Ru": -1.23}, "charges_of_unlike_sites_e": {"Ru1": -1.13, "Ru2": -1.37, "Ru3": -1.14}, "mean_basin_volumes_Å3": {"Sc": 9.9, "Nb": 13.2, "Ru": 19.2}}, "ground_state": {"method": "r²SCAN", "program": "our DFT code", "energy_above_hull_meV_per_atom": 59, "magnetic_order": "ferromagnetic", "kind_of_order_is_decided_in_this_method": false}, "notes_on_the_results": {"notes": ["The remaining notes are on the crystal's structure and ground state.", "The magnetic order is undecided, since the lowest states are too close to rank with confidence. DFT often gives a metal weak moments that the real one lacks, so this one's may not be real.", "The ground state leaves out spin–orbit coupling, which is strong on Ru, and can change or remove the moments, and with them the order and any gap."]}, "run_times": {"this_property": ["Our DFT code, r²SCAN single point with Bader charges (10 atoms, 576 k-points, spin-polarised): 30 s on 16 vCPUs (AMD EPYC)."]}}